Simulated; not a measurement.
{"formula": "TlYZnSe3", "space_group": "Cmcm", "property": "relaxed structure and formation energy", "method": {"name": "r²SCAN+rVV10", "program": "our DFT code"}, "notes": ["A learned potential took the relaxation's first steps, and DFT finished it. No distortion of lower symmetry was looked for, except any that an order of spins or orbitals brings, so the crystal may be unstable against one.", "The values with spin–orbit coupling rest on a further run, with no atom moved. All the others leave it out. In our tests on six compounds, our DFT code and VASP differed by 0.01 eV per atom on average in the coupling's effect on the formation energy.", "The hull is built from a list of measured and predicted phases of these elements, in the same method. Most of those were relaxed by a learned potential and then loosely by DFT, which in a few left the potential's cell as it was.", "In our tests the cohesive energies of 22 transition metals missed by 0.4 eV per atom on average, and a compound carries its elements' errors in proportion.", "Without spin–orbit coupling, which lowers free atoms of Tl, Pb, Bi and Po, the cohesive energy is too high.", "A label such as Se1 counts that element's sites, in the structure's order.", "Our list of phases has no other structure of this formula, so none was compared.", "The gap in r²SCAN+rVV10 is typically 20 to 30% too narrow, by our tests.", "With spin–orbit coupling a gap in r²SCAN+rVV10 is usually too narrow, so it needn't be nearer the real one than the gap without."], "values": {"formation_energy_eV_per_atom": -1.317, "energy_above_hull_meV_per_atom": 31, "cohesive_energy_eV_per_atom": 4.06, "band_gap_eV": 2.34, "gap_is_direct": false, "least_direct_gap_eV": 2.38, "density_g_per_cm3": 6.22, "volume_Å3_per_atom": 26.51, "magnetic_order": "none", "formation_energy_with_spin_orbit_eV_per_atom": -1.29, "band_gap_with_spin_orbit_eV": 2.17, "least_direct_gap_with_spin_orbit_eV": 2.29, "dimensions_of_bonding": 3, "is_polar": false, "nearest_neighbours_Å": {"Zn–Se": 2.43, "Y–Se": 2.86, "Tl–Se": 3.33}, "neighbours": {"Tl": "8 Se (2 at 3.33, 4 at 3.36 and 2 at 3.78 Å) and 2 Zn at 3.67 Å", "Y": "6 Se (4 at 2.86 and 2 at 2.87 Å) [YSe₆ octahedron]", "Zn": "4 Se (2 at 2.43 and 2 at 2.54 Å) [ZnSe₄ tetrahedron, angles 107 to 114°]", "Se1": "2 Zn at 2.54 Å (107° apart), 2 Y at 2.87 Å and 2 Tl at 3.33 Å", "Se2": "1 Zn at 2.43 Å, 2 Y at 2.86 Å and 3 Tl (2 at 3.36 and 1 at 3.78 Å)"}, "shortest_distances_of_other_pairs_Å": {"Y–Zn": 3.44}, "lowest_mixture_of_other_formulas": [{"formula": "TlYSe2", "space_group": "R-3m", "share_of_atoms": 0.667, "formation_energy_eV_per_atom": -1.608, "structure_is_from": "the Materials Project"}, {"formula": "ZnSe", "space_group": "F-43m", "share_of_atoms": 0.333, "formation_energy_eV_per_atom": -0.828, "structure_is_from": "the Materials Project"}], "energy_above_that_mixture_meV_per_atom": 31}, "structure": {"cell": {"a": 4.083, "b": 14.371, "c": 10.844}, "sites": [["Tl", "4c", 0, 0.2516, 0.25], ["Y", "4a", 0, 0, 0], ["Zn", "4c", 0, 0.5397, 0.25], ["Se", "4c", 0, 0.9349, 0.25], ["Se", "8f", 0, 0.3687, 0.5618]], "relaxed_in": "r²SCAN+rVV10", "before_relaxation": {"source": "a calculated one from the Alexandria database", "space_group": "Cmcm", "cell": {"a": 4.121, "b": 14.891, "c": 10.964}, "sites": [["Tl", "4c", 0, 0.246, 0.25], ["Y", "4a", 0, 0, 0], ["Zn", "4c", 0, 0.5342, 0.25], ["Se", "4c", 0, 0.9325, 0.25], ["Se", "8f", 0, 0.3735, 0.5638]]}}, "notes_on_the_results": {"notes": ["Through its 8 Se, Tl shares faces with 2 Tl, edges with 4 Tl, 6 Y and 3 Zn, and corners with 4 Y and 4 Zn. Through its 6 Se, Y shares edges with 6 Tl, 2 Y and 4 Zn, and corners with 4 Tl and 2 Y (Y–Se–Y 142°). Through its 4 Se, Zn shares edges with 3 Tl and 4 Y, and corners with 4 Tl and 2 Zn (Zn–Se–Zn 107°).", "The formation energy is relative to hcp Tl, hcp Y (ferromagnetic in r²SCAN+rVV10, unlike the real metal; the moments lower that metal by about 40 meV per Y atom), hcp Zn and trigonal Se.", "No moments survive from a start with parallel spins.", "The band gap is indirect, from a point near k = (0, 0.67, 0) to the zone-boundary point k = (0, 1, 0). At their nearest, the two edges' k-points lie 0.15 Å⁻¹ apart. The least direct gap lies at a point near k = (0, 0.83, 0). Here k is in the reciprocal axes of the conventional cell."], "on_the_method": {"known_error": "On compounds with a large volume per atom in our tests, it missed measured formation enthalpies by 0.06 eV per atom and volumes by 1.7% on average. Its competing phases and elements may have used any of our builds. Put on one zero, their energies agreed within 0.13 meV per atom in nine of ten, but about one magnetic run in fifty ended in another state."}}, "run_times": {"relaxation_and_ground_state": ["The learned potential PET-MAD, first guess at the structure, which DFT may not use (12 atoms): 13 s on 4 vCPUs (AMD EPYC).", "Our DFT code, r²SCAN+rVV10 single point, 2 runs (12 atoms): 7 s (24 k-points) and 26 s (48 k-points, spin-polarised) on 4 vCPUs (Intel Xeon).", "Our DFT code, r²SCAN+rVV10 relaxation, 2 runs (12 atoms): 12 s (48 k-points, 7 steps) and 12 s (144 k-points, 2 steps) on 16 vCPUs (Intel Xeon).", "Our DFT code, r²SCAN+rVV10 single point with band energies (12 atoms, 48 k-points, bands at 52 k-points): 7 s on 16 vCPUs (Intel Xeon).", "Our DFT code, r²SCAN+rVV10 single point with band energies, 2 runs (12 atoms, 48 k-points): 30 s (bands at 16 k-points) and 36 s (bands at 29 k-points) on 4 vCPUs (Intel Xeon).", "Our DFT code, r²SCAN+rVV10+SOC single point with band energies, 2 runs (12 atoms, 24 k-points): 16 s (bands at 11 k-points) and 25 s (with a search for the band edges over many further k-points) on 16 vCPUs (Intel Xeon).", "Together these used 27 vCPU-minutes."]}}